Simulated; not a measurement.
{"material": "CaZrO₃/PbHf₀.₇₅Ge₀.₂₅O₃ on BiScO₃(001)", "family": "junctions of perovskite oxides", "design": {"substrate": "BiScO3", "face": "001", "first": "CaZrO3", "second": "PbHf0.75Ge0.25O3"}, "junction": "CaZrO₃/PbHf₀.₇₅Ge₀.₂₅O₃ on BiScO₃(001)", "structure": "perovskite", "substrate": "BiScO₃", "face": "(001)", "method": {"program": "dft", "version": "0.2.0 for most permittivities and relaxations of superlattices", "settings": "PAW at 520 eV. Each layer is relaxed in r²SCAN as a strained bulk crystal. Its band edges are those of a dielectric-dependent hybrid, which is PBE0 with its share of exact exchange set once to the inverse of the layer's electronic permittivity in r²SCAN. r²SCAN adds the shifts from a finer k-mesh and from spin–orbit coupling. The potentials at the atoms of an r²SCAN superlattice line up the two layers, whose middles are held while the interfaces relax, and the barriers are the mean of its two interfaces'."}, "check_against_measurements": {"summary": "The barrier for holes was compared with five measured junctions (Schafranek et al., 2011; Treske et al., 2015; Baniecki et al., 2017; Kim et al., 2019; Hoffmann et al., 2026), which are too few for a verdict. Two of the five are photoemission values that their authors think 0.3 and 0.4 eV too small, and two more junctions were left out since laboratories disagree. Its mean error was 0.58 eV in a value, more than the measured values' mean size of 0.34 eV, and 0.43 eV in a change between two junctions, which beats predicting no change (0.73 eV) only through one of the five. Two barriers calculated as 1.1 eV were measured as 0.16 and 0.30 eV, and one calculated as −0.54 eV as 0.15 eV. HSE06, which hadn't been chosen beforehand, did better on the same five, with 0.37 eV in a value and 0.16 eV in a change. The barrier for electrons did worse than predicting no change, with a mean error of 1.2 eV on six junctions, whose values were derived from valence offsets and gaps, or from tunnelling fits that their authors call underestimates (Kim et al., 2017 and 2019; Cho et al., 2021). Alloys and the gaps are unchecked.", "properties": {"barrier for holes": {"bar": "missed, with too few cases, an error in a change of 0.43 eV, against a bar of 0.35 and 0.73 for predicting no change, and an error in a value of 0.58 eV, against a bar of 0.17", "least_change_taken_as_resolved": "0.75 eV"}}, "failed": {"barrier for electrons": "an error in a change of 0.83 eV, against a bar of 0.13 and 0.27 for predicting no change"}}, "warnings": "An alloy is one small ordered cell, the interfaces are undoped, and the atoms don't vibrate. Whether a layer could be grown, or would relax its strain, separate or take another structure, is untested. Each bulk layer keeps a centre of inversion, so a ferroelectric is calculated unpolarised. The superlattice's free planes can polarise. In five junctions with a titanate, barring their moves in the plane changed the r²SCAN line-up by up to 0.05 eV. Relaxed in the DFT code's r²SCAN, eleven alloys' lattice constants lay from 0.1% below to 0.8% above the interpolated ones, so an alloy's strains can be out by that much. Two B cations in equal amounts are in rock-salt order, whose gap may be far from a random alloy's. The layers share an AO plane at one interface and a BO₂ plane at the other, and the barriers are the mean of the two. Those planes leave no charge even where the cations' valences differ, so any electron gas is left out.", "definitions": "The barrier for electrons is the second layer's conduction edge less the first's, and that for holes is the first's valence edge less the second's. Of the four methods, the last is the result, and the only one that the check against measurements speaks of. The substrate only sets the lattice in the plane. Strain is positive under tension, against a lattice that in an alloy is interpolated linearly between calculated ones.", "barriers_from_the_first_layer_into_the_second_eV": {"r²SCAN": {"electrons": -1.116, "holes": -0.529}, "HSE06": {"electrons": -1.335, "holes": -0.803}, "dielectric-dependent hybrid": {"electrons": -1.513, "holes": -1.092}, "that hybrid with spin–orbit coupling": {"electrons": -1.868, "holes": -1.074}}, "calculated_alignment": "straddling (type I)", "layers": [{"material": "CaZrO₃", "is_an_ordered_model_of_an_alloy": false, "strains_along_the_cell_vectors_in_the_plane_percent": [0.46, 0.46], "principal_strains_in_the_plane_percent": [0.46, 0.46], "strain_along_the_growth_percent": -0.3, "mean_bonds_A": {"Zr–O": 2.103}, "mean_B_O_B_angles_degrees": {"in the plane": 146.6, "across the plane": 143.9}, "electronic_permittivity_r2scan": 4.26, "share_of_exact_exchange": 0.235, "orbitals_of_the_edges_r2scan": {"valence": {"O 2p": 0.99, "Zr 4p": 0.01}, "conduction": {"O 2p": 0.03, "Zr 4d": 0.969}}, "gap_eV": {"r²SCAN": 4.472, "HSE06": 5.533, "dielectric-dependent hybrid": 6.141, "that hybrid with spin–orbit coupling": 6.129}, "structure_before_relaxing_A": {"symbols": ["O", "O", "O", "O", "O", "O", "O", "O", "O", "O", "O", "O", "Zr", "Zr", "Zr", "Zr", "Ca", "Ca", "Ca", "Ca"], "cell": [[5.697, 0.0, 0.0], [0.0, 5.697, 0.0], [0.0, 0.0, 7.998019]], "positions": [[1.281825, 1.566675, -0.199951], [4.130325, 1.281825, 0.199951], [1.566675, 4.415175, -0.199951], [4.415175, 4.130325, 0.199951], [0.28485, 0.0, 1.999505], [2.56365, 2.8485, 1.999505], [1.281825, 1.566675, 4.19896], [4.130325, 1.281825, 3.799059], [1.566675, 4.415175, 4.19896], [4.415175, 4.130325, 3.799059], [-0.28485, 0.0, 5.998514], [3.13335, 2.8485, 5.998514], [0.0, 0.0, 0.0], [2.8485, 2.8485, 0.0], [0.0, 0.0, 3.999009], [2.8485, 2.8485, 3.999009], [2.8485, 0.0, 1.999505], [0.0, 2.8485, 1.999505], [2.8485, 0.0, 5.998514], [0.0, 2.8485, 5.998514]]}, "structure_after_relaxing_A": {"symbols": ["O", "O", "O", "O", "O", "O", "O", "O", "O", "O", "O", "O", "Zr", "Zr", "Zr", "Zr", "Ca", "Ca", "Ca", "Ca"], "cell": [[5.697, 0.0, 0.0], [0.0, 5.697, 0.0], [0.0, 0.0, 7.995795]], "positions": [[1.139079, 1.708353, 7.545477], [3.987579, 1.140147, 0.450318], [1.709421, 4.556853, 7.545477], [4.557921, 3.988647, 0.450318], [0.608448, 0.23153, 1.998949], [2.240052, 3.08003, 1.998949], [1.139079, 1.708353, 4.448216], [3.987579, 1.140147, 3.54758], [1.709421, 4.556853, 4.448216], [4.557921, 3.988647, 3.54758], [5.088552, -0.23153, 5.996846], [3.456948, 2.61697, 5.996846], [0.0, 0.0, 0.0], [2.8485, 2.8485, 0.0], [-0.0, 0.0, 3.997898], [2.8485, 2.8485, 3.997898], [2.909472, -0.260819, 1.998949], [-0.060972, 2.587681, 1.998949], [2.787528, 0.260819, 5.996846], [0.060972, 3.109319, 5.996846]]}}, {"material": "PbHf₀.₇₅Ge₀.₂₅O₃", "is_an_ordered_model_of_an_alloy": true, "strains_along_the_cell_vectors_in_the_plane_percent": [-0.37, -0.37], "principal_strains_in_the_plane_percent": [-0.37, -0.37], "strain_along_the_growth_percent": 0.86, "mean_bonds_A": {"Hf–O": 2.08, "Ge–O": 1.938}, "mean_B_O_B_angles_degrees": {"in the plane": 164.1, "across the plane": 168.4}, "electronic_permittivity_r2scan": 5.83, "share_of_exact_exchange": 0.172, "orbitals_of_the_edges_r2scan": {"valence": {"O 2p": 0.756, "Pb 6s": 0.236}, "conduction": {"O 2s": 0.145, "O 2p": 0.047, "Hf 5s": 0.008, "Hf 5d": 0.032, "Pb 6p": 0.765}}, "gap_eV": {"r²SCAN": 2.828, "HSE06": 3.395, "dielectric-dependent hybrid": 3.536, "that hybrid with spin–orbit coupling": 3.187}, "structure_before_relaxing_A": {"symbols": ["O", "O", "O", "O", "O", "O", "O", "O", "O", "O", "O", "O", "Hf", "Hf", "Hf", "Ge", "Pb", "Pb", "Pb", "Pb"], "cell": [[5.697, 0.0, 0.0], [0.0, 5.697, 0.0], [0.0, 0.0, 8.104873]], "positions": [[1.281825, 1.566675, -0.202609], [4.130325, 1.281825, 0.202609], [1.566675, 4.415175, -0.202609], [4.415175, 4.130325, 0.202609], [0.284869, 0.0, 2.026218], [2.563631, 2.8485, 2.026218], [1.281825, 1.566675, 4.255045], [4.130325, 1.281825, 3.849828], [1.566675, 4.415175, 4.255045], [4.415175, 4.130325, 3.849828], [-0.284869, 0.0, 6.078655], [3.133369, 2.8485, 6.078655], [0.0, 0.0, 0.0], [2.8485, 2.8485, 0.0], [0.0, 0.0, 4.052436], [2.8485, 2.8485, 4.052436], [2.8485, 0.0, 2.026218], [0.0, 2.8485, 2.026218], [2.8485, 0.0, 6.078655], [0.0, 2.8485, 6.078655]]}, "structure_after_relaxing_A": {"symbols": ["O", "O", "O", "O", "O", "O", "O", "O", "O", "O", "O", "O", "Hf", "Hf", "Hf", "Ge", "Pb", "Pb", "Pb", "Pb"], "cell": [[5.697, 0.0, 0.0], [0.0, 5.697, 0.0], [0.000375, -0.041132, 8.156483]], "positions": [[1.118803, 1.695369, 7.994278], [3.951766, 1.109118, 0.023985], [1.745608, 4.54675, 8.132497], [4.578571, 3.960499, 0.162205], [0.160745, 0.123021, 2.047792], [2.6988, 2.697661, 2.132956], [1.511012, 1.442409, 4.244573], [4.241318, 1.498527, 4.055618], [1.456057, 4.157341, 4.100864], [4.186363, 4.213459, 3.91191], [5.53663, -0.164153, 6.108691], [2.998575, 2.958207, 6.023526], [-0.0, -0.0, 0.0], [2.8485, 2.8485, 0.0], [0.000187, -0.020566, 4.078241], [2.848687, 2.827934, 4.078241], [2.828105, 0.059092, 2.096328], [0.034982, 2.818073, 2.127907], [2.86927, -0.100225, 6.060154], [-0.034607, 2.837795, 6.028575]]}}], "superlattice": {"thicknesses_A": {"CaZrO₃": 22.0, "PbHf₀.₇₅Ge₀.₂₅O₃": 26.5}, "atoms_held": [1, 3, 6, 8, 11, 14, 17, 20, 23, 26, 29, 31, 34, 36, 39, 42, 45, 48, 51, 53, 56, 59, 63, 66, 70, 73, 76, 79, 82, 85, 89, 92, 95, 98, 102, 105, 108, 111, 115, 118], "structure_before_relaxing_A": {"symbols": ["O", "O", "O", "O", "O", "O", "O", "O", "O", "O", "O", "O", "O", "O", "O", "O", "O", "O", "O", "O", "O", "O", "O", "O", "O", "O", "O", "O", "O", "O", "O", "O", "O", "Zr", "Zr", "Zr", "Zr", "Zr", "Zr", "Zr", "Zr", "Zr", "Zr", "Zr", "Ca", "Ca", "Ca", "Ca", "Ca", "Ca", "Ca", "Ca", "Ca", "Ca", "Ca", "O", "O", "O", "O", "O", "O", "O", "O", "O", "O", "O", "O", "O", "O", "O", "O", "O", "O", "O", "O", "O", "O", "O", "O", "O", "O", "O", "O", "O", "O", "O", "O", "O", "O", "O", "O", "O", "O", "O", "Hf", "Hf", "Hf", "Hf", "Hf", "Hf", "Hf", "Hf", "Hf", "Hf", "Ge", "Ge", "Ge", "Pb", "Pb", "Pb", "Pb", "Pb", "Pb", "Pb", "Pb", "Pb", "Pb", "Pb", "Pb", "Pb"], "cell": [[5.697, 0.0, 0.0], [0.0, 5.697, 0.0], [0.001219, -0.133679, 48.497006]], "positions": [[1.140298, 1.574674, 48.046688], [1.139079, 1.708353, 7.545477], [1.139079, 1.708353, 15.541272], [3.987579, 1.140147, 8.446113], [3.987579, 1.140147, 16.441908], [1.71064, 4.423174, 48.046688], [1.709421, 4.556853, 7.545477], [1.709421, 4.556853, 15.541272], [4.557921, 3.988647, 8.446113], [4.557921, 3.988647, 16.441908], [0.608448, 0.23153, 1.998949], [0.608448, 0.23153, 9.994744], [0.608448, 0.23153, 17.990539], [2.240052, 3.08003, 1.998949], [2.240052, 3.08003, 9.994744], [2.240052, 3.08003, 17.990539], [1.139079, 1.708353, 4.448216], [1.139079, 1.708353, 12.444011], [1.139079, 1.708353, 20.439806], [3.987579, 1.140147, 3.54758], [3.987579, 1.140147, 11.543375], [3.987579, 1.140147, 19.53917], [1.709421, 4.556853, 4.448216], [1.709421, 4.556853, 12.444011], [1.709421, 4.556853, 20.439806], [4.557921, 3.988647, 3.54758], [4.557921, 3.988647, 11.543375], [4.557921, 3.988647, 19.53917], [5.088552, 5.46547, 5.996846], [5.088552, 5.46547, 13.992641], [3.456948, 2.61697, 5.996846], [3.456948, 2.61697, 13.992641], [3.456948, 2.61697, 21.988436], [0.0, 0.0, -0.0], [5.697, 0.0, 7.995795], [5.697, 0.0, 15.99159], [2.8485, 2.8485, 7.995795], [2.8485, 2.8485, 15.99159], [5.697, 0.0, 3.997898], [5.697, 0.0, 11.993693], [5.697, 0.0, 19.989488], [2.8485, 2.8485, 3.997898], [2.8485, 2.8485, 11.993693], [2.8485, 2.8485, 19.989488], [2.909472, 5.436181, 1.998949], [2.909472, 5.436181, 9.994744], [2.909472, 5.436181, 17.990539], [5.636028, 2.587681, 1.998949], [5.636028, 2.587681, 9.994744], [5.636028, 2.587681, 17.990539], [2.787528, 0.260819, 5.996846], [2.787528, 0.260819, 13.992641], [0.060972, 3.109319, 5.996846], [0.060972, 3.109319, 13.992641], [0.060972, 3.109319, 21.988436], [1.118522, 1.726218, 23.865352], [1.118897, 1.685086, 32.021835], [1.119272, 1.643954, 40.178318], [3.95186, 1.098835, 24.051542], [3.952235, 1.057703, 32.208025], [3.95261, 1.016571, 40.364508], [3.951766, 1.109118, 0.023985], [1.745327, 4.577599, 24.003571], [1.745702, 4.536467, 32.160054], [1.746077, 4.495335, 40.316537], [4.578665, 3.950216, 24.189762], [4.57904, 3.909084, 32.346245], [4.579415, 3.867952, 40.502728], [4.578571, 3.960499, 0.162205], [0.160839, 0.112738, 26.075349], [0.161214, 0.071606, 34.231832], [0.161589, 0.030474, 42.388315], [2.698894, 2.687378, 26.160513], [2.699269, 2.646246, 34.316996], [2.699644, 2.605114, 42.473479], [1.511106, 1.432126, 28.27213], [1.511481, 1.390994, 36.428613], [1.511856, 1.349862, 44.585096], [4.241412, 1.488244, 28.083175], [4.241787, 1.447112, 36.239658], [4.242162, 1.40598, 44.396141], [1.456151, 4.147058, 28.128421], [1.456526, 4.105926, 36.284904], [1.456901, 4.064794, 44.441387], [4.186457, 4.203176, 27.939467], [4.186832, 4.162044, 36.09595], [4.187207, 4.120912, 44.252433], [5.536349, 5.563696, 21.979765], [5.536724, 5.522564, 30.136248], [5.537099, 5.481432, 38.292731], [5.537474, 5.4403, 46.449214], [2.998669, 2.947924, 30.051083], [2.999044, 2.906792, 38.207566], [2.999419, 2.86566, 46.364049], [5.697094, -0.010283, 24.027557], [5.697469, -0.051415, 32.18404], [5.697844, -0.092547, 40.340523], [2.848594, 2.838217, 24.027557], [2.848969, 2.797085, 32.18404], [2.849344, 2.755953, 40.340523], [2.8485, 2.8485, 0.0], [5.697281, -0.030849, 28.105798], [5.697656, -0.071981, 36.262281], [5.698031, -0.113113, 44.418764], [2.848781, 2.817651, 28.105798], [2.849156, 2.776519, 36.262281], [2.849531, 2.735387, 44.418764], [2.828199, 0.048809, 26.123885], [2.828574, 0.007677, 34.280368], [2.828949, -0.033455, 42.436851], [0.035076, 2.80779, 26.155464], [0.035451, 2.766658, 34.311947], [0.035826, 2.725526, 42.46843], [2.868989, 5.627624, 21.931228], [2.869364, 5.586492, 30.087711], [2.869739, 5.54536, 38.244194], [2.870114, 5.504228, 46.400677], [5.662487, 2.827512, 30.056132], [5.662862, 2.78638, 38.212615], [5.663237, 2.745248, 46.369098]]}, "structure_after_relaxing_A": {"symbols": ["O", "O", "O", "O", "O", "O", "O", "O", "O", "O", "O", "O", "O", "O", "O", "O", "O", "O", "O", "O", "O", "O", "O", "O", "O", "O", "O", "O", "O", "O", "O", "O", "O", "Zr", "Zr", "Zr", "Zr", "Zr", "Zr", "Zr", "Zr", "Zr", "Zr", "Zr", "Ca", "Ca", "Ca", "Ca", "Ca", "Ca", "Ca", "Ca", "Ca", "Ca", "Ca", "O", "O", "O", "O", "O", "O", "O", "O", "O", "O", "O", "O", "O", "O", "O", "O", "O", "O", "O", "O", "O", "O", "O", "O", "O", "O", "O", "O", "O", "O", "O", "O", "O", "O", "O", "O", "O", "O", "O", "Hf", "Hf", "Hf", "Hf", "Hf", "Hf", "Hf", "Hf", "Hf", "Hf", "Ge", "Ge", "Ge", "Pb", "Pb", "Pb", "Pb", "Pb", "Pb", "Pb", "Pb", "Pb", "Pb", "Pb", "Pb", "Pb"], "cell": [[5.697, 0.0, 0.0], [0.0, 5.697, 0.0], [0.001219, -0.133679, 48.497006]], "positions": [[1.085861, 1.676364, 48.27987], [1.139079, 1.708353, 7.545477], [1.140534, 1.700235, 15.517483], [3.987579, 1.140147, 8.446113], [3.977625, 1.131921, 16.434468], [1.784535, 4.513599, 48.286132], [1.709421, 4.556853, 7.545477], [1.702494, 4.552038, 15.544239], [4.557921, 3.988647, 8.446113], [4.55033, 3.990404, 16.448273], [0.583791, 0.236773, 2.025132], [0.608448, 0.23153, 9.994744], [0.604614, 0.253836, 17.974829], [2.296388, 3.062454, 1.986353], [2.240052, 3.08003, 9.994744], [2.231788, 3.05392, 17.97779], [1.14877, 1.6981, 4.453651], [1.139079, 1.708353, 12.444011], [1.026355, 1.794871, 20.391352], [3.970144, 1.117552, 3.553827], [3.987579, 1.140147, 11.543375], [3.976324, 1.169765, 19.51758], [1.702589, 4.542485, 4.443221], [1.709421, 4.556853, 12.444011], [1.680102, 4.562053, 20.279968], [4.578215, 3.970563, 3.547198], [4.557921, 3.988647, 11.543375], [4.487541, 4.039826, 19.548144], [5.079403, 5.461529, 6.00274], [5.088552, 5.46547, 13.992641], [3.4645, 2.615693, 5.996652], [3.456948, 2.61697, 13.992641], [3.33862, 2.833031, 22.034746], [0.022016, -0.023239, 0.060081], [5.697, 0.0, 7.995795], [5.689354, 0.006711, 15.980972], [2.8485, 2.8485, 7.995795], [2.843783, 2.840854, 15.985703], [5.682646, 0.002786, 4.017195], [5.697, -0.0, 11.993693], [5.690313, 0.008887, 19.940793], [2.86346, 2.848134, 4.000289], [2.8485, 2.8485, 11.993693], [2.801399, 2.813658, 19.975947], [2.889796, 5.441757, 1.95944], [2.909472, 5.436181, 9.994744], [2.897416, 5.407722, 17.985975], [5.661003, 2.599462, 1.95833], [5.636028, 2.587681, 9.994744], [5.618375, 2.612412, 18.019663], [2.778287, 0.262396, 5.98744], [2.787528, 0.260819, 13.992641], [0.069854, 3.108378, 5.990867], [0.060972, 3.109319, 13.992641], [0.00528, 3.090121, 22.085564], [1.141605, 1.702766, 23.718517], [1.118897, 1.685086, 32.021835], [1.108896, 1.655688, 40.187576], [3.971253, 1.116818, 24.276153], [3.952235, 1.057703, 32.208025], [3.969557, 1.042489, 40.379624], [4.025126, 1.222527, 0.410013], [1.635588, 4.473718, 23.793926], [1.745702, 4.536467, 32.160054], [1.744991, 4.505468, 40.279836], [4.566279, 3.970415, 24.273215], [4.57904, 3.909084, 32.346245], [4.553447, 3.895539, 40.502114], [4.509793, 4.053354, 0.399868], [0.243934, -0.077841, 26.083717], [0.161214, 0.071606, 34.231832], [0.212106, 0.046827, 42.393022], [2.665914, 2.717108, 26.207851], [2.699269, 2.646246, 34.316996], [2.641649, 2.783647, 42.471521], [1.518417, 1.422065, 28.294046], [1.511481, 1.390994, 36.428613], [1.443376, 1.458684, 44.569443], [4.210471, 1.429978, 28.041251], [4.241787, 1.447112, 36.239658], [4.213402, 1.420372, 44.279652], [1.475536, 4.152364, 28.235632], [1.456526, 4.105926, 36.284904], [1.509855, 4.181355, 44.513667], [4.231198, 4.155489, 27.94491], [4.186832, 4.162044, 36.09595], [4.194202, 4.141642, 44.257874], [5.299861, 5.470845, 22.008966], [5.50606, 5.494711, 30.139468], [5.537099, 5.481432, 38.292731], [5.479348, 5.701612, 46.458285], [3.045505, 2.88277, 30.059481], [2.999044, 2.906792, 38.207566], [3.024299, 2.857388, 46.341133], [5.685787, 0.045901, 24.018127], [5.697469, -0.051415, 32.18404], [5.689454, -0.100744, 40.342226], [2.865051, 2.859456, 24.064176], [2.848969, 2.797085, 32.18404], [2.846847, 2.74289, 40.33562], [2.82866, 2.827348, 0.006759], [5.733106, 0.011404, 28.112241], [5.697656, -0.071981, 36.262281], [5.649241, -0.132251, 44.425283], [2.835248, 2.837464, 28.12437], [2.849156, 2.776519, 36.262281], [2.865113, 2.727802, 44.412774], [2.868868, 0.124506, 26.216389], [2.828574, 0.007677, 34.280368], [2.795117, -0.233313, 42.424087], [-0.050403, 2.978716, 26.171003], [0.035451, 2.766658, 34.311947], [0.06463, 2.628423, 42.455793], [2.820941, 5.780002, 22.036823], [2.882107, 5.658686, 30.107716], [2.869739, 5.54536, 38.244194], [2.81546, 5.406627, 46.34001], [5.635971, 2.900435, 30.067853], [5.662862, 2.78638, 38.212615], [5.768498, 2.584213, 46.344082]]}}, "run_times": ["r²SCAN relaxation of a strained layer in the DFT code, 4 runs (20 atoms): 31 to 133 s each on 16 vCPUs (Intel Xeon).", "r²SCAN bands and permittivity of a strained layer in the DFT code, 2 runs (20 atoms): 65 to 215 s each on 16 vCPUs (AMD EPYC, Intel Xeon).", "r²SCAN, HSE06, dielectric-dependent hybrid and spin–orbit levels of a strained layer in the DFT code, 2 runs (20 atoms): 213 to 225 s each on 16 vCPUs (AMD EPYC, Intel Xeon).", "r²SCAN relaxation of the superlattice (120 atoms): 493 s on 16 vCPUs (Intel Xeon)."]}